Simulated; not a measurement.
{"formula": "Bi2WO6", "space_group": "Cmc2_1", "property": "phonon spectrum", "method": {"name": "harmonic phonons by finite displacements in r²SCAN", "program": "Our DFT code for the forces and phonopy 4.13 for the interpolation, with our own scripts for the force constants and sums", "known_error": "In our tests of r²SCAN, 11 of 136 crystals with a measured structure had an imaginary mode, and in 7 crystals whose lowest mode was at 20i to 73i cm⁻¹, VASP's lay within 9 cm⁻¹ of it."}, "notes": ["The force constants are from frozen waves at 6 distinct wavevectors, on a superlattice that is at least 10 Å across.", "The LO–TO splitting is from Born charges and ε∞ found by perturbation theory in our DFT code with r²SCAN.", "The zone's boundary is listed only where a wave doubles the cell.", "The dispersion's lines are in the reciprocal axes of the conventional cell, and run from Γ up to the wave that doubles the primitive cell. A point with * is interpolated, which is least sure for the lowest branches, and can make a real mode imaginary. At ζ = 0 the longitudinal modes have their shift for that direction.", "A negative frequency is an imaginary one.", "Wavevectors q are in the reciprocal axes of the conventional cell.", "The vibrations are calculated without spin–orbit coupling, which can shift them with such heavy atoms.", "The remaining notes are on the crystal's structure and ground state.", "With spin–orbit coupling a gap in r²SCAN is usually too narrow, so it needn't be nearer the real one than the gap without."], "caution": "Some of these results are doubtful; see the notes after them.", "structure": {"cell": {"a": 16.478, "b": 5.446, "c": 5.477}, "sites": [["Bi", "8b", 0.1728, 0.2444, 0], ["W", "4a", 0, 0.2563, 0.4631], ["O", "4a", 0, 0.0557, 0.7209], ["O", "4a", 0, 0.454, 0.1211], ["O", "8b", 0.111, 0.2389, 0.3927], ["O", "8b", 0.2499, 0.4963, 0.2085]], "relaxed_in": "r²SCAN", "starting_structure": "a calculated one from the Open Quantum Materials Database"}, "values": {"has_imaginary_modes": true, "most_imaginary_frequency_cm-1": -67, "most_imaginary_at": "q = (1, 0, 0)", "highest_frequency_cm-1": 994, "optical_frequencies_at_gamma_cm-1": [-37, 40, 46, 58, 60, 80, 87, 92, 97, 100, 141, 151, 152, 160, 160, 170, 179, 183, 194, 219, 259, 261, 268, 279, 283, 301, 304, 305, 315, 319, 333, 350, 358, 410, 411, 419, 420, 437, 462, 468, 529, 532, 539, 631, 685, 690, 699, 737, 797, 831, 994], "frequencies_at_zone_boundary_cm-1": {"q = (1, 0, 0)": [-67, 23, 40, 44, 50, 66, 72, 86, 88, 88, 93, 105, 108, 131, 139, 152, 156, 165, 168, 182, 185, 194, 235, 246, 247, 273, 274, 284, 301, 308, 312, 313, 328, 355, 356, 405, 411, 420, 420, 429, 433, 462, 468, 524, 565, 604, 614, 696, 699, 737, 771, 797, 831, 994], "q = (1/2, 1/2, 1/2)": [43, 43, 53, 53, 60, 60, 76, 76, 88, 88, 101, 101, 126, 126, 136, 136, 145, 145, 164, 164, 228, 228, 276, 276, 293, 293, 312, 312, 334, 334, 359, 359, 364, 364, 382, 382, 412, 412, 435, 435, 454, 454, 508, 508, 520, 520, 625, 625, 705, 705, 735, 735, 957, 957], "q = (0, 0, 1/2)": [44, 44, 47, 47, 79, 79, 92, 92, 96, 96, 108, 108, 116, 116, 142, 142, 155, 155, 166, 166, 201, 201, 232, 232, 238, 238, 273, 273, 345, 345, 351, 351, 378, 378, 383, 383, 400, 400, 444, 444, 446, 446, 494, 494, 534, 534, 644, 644, 714, 714, 769, 769, 951, 951], "q = (1, 0, 1/2)": [48, 48, 56, 56, 70, 70, 94, 94, 103, 103, 104, 104, 121, 121, 141, 141, 151, 151, 153, 153, 218, 218, 227, 227, 266, 266, 267, 267, 297, 297, 378, 378, 380, 380, 396, 396, 398, 398, 427, 427, 446, 446, 470, 470, 560, 560, 646, 646, 712, 712, 769, 769, 949, 949], "q = (1/2, 1/2, 0)": [49, 53, 54, 57, 60, 62, 89, 91, 92, 95, 105, 117, 119, 122, 129, 133, 141, 148, 191, 197, 208, 225, 234, 246, 263, 273, 279, 281, 316, 318, 330, 335, 342, 343, 377, 397, 397, 402, 414, 419, 480, 481, 508, 512, 528, 538, 638, 649, 701, 707, 786, 812, 933, 956]}, "dispersion_cm-1": {"(ζ, 0, 0)": {"ζ = 0": [-35, 0, 0, 0, 40, 46, 58, 79, 80, 87, 97, 100, 117, 141, 151, 152, 160, 160, 170, 179, 183, 194, 219, 259, 261, 268, 279, 283, 301, 305, 315, 319, 331, 333, 350, 405, 411, 419, 419, 433, 437, 462, 468, 532, 539, 614, 631, 690, 699, 737, 771, 797, 831, 994], "ζ = 1/2*": [-58, 17, 27, 34, 41, 56, 74, 79, 87, 90, 94, 102, 108, 136, 147, 152, 158, 163, 169, 180, 184, 194, 225, 252, 255, 275, 276, 282, 301, 307, 314, 315, 329, 345, 353, 405, 411, 419, 419, 433, 434, 461, 468, 527, 552, 614, 619, 694, 699, 737, 771, 797, 831, 994], "ζ = 1": [-67, 23, 40, 44, 50, 66, 72, 86, 88, 88, 93, 105, 108, 131, 139, 152, 156, 165, 168, 182, 185, 194, 235, 246, 247, 273, 274, 284, 301, 308, 312, 313, 328, 355, 356, 405, 411, 420, 420, 429, 433, 462, 468, 524, 565, 604, 614, 696, 699, 737, 771, 797, 831, 994]}, "(0, ζ, 0)": {"ζ = 0": [-37, 0, 0, 0, 46, 58, 60, 63, 80, 87, 92, 97, 100, 141, 151, 152, 160, 160, 170, 179, 185, 194, 243, 261, 268, 279, 282, 283, 304, 305, 315, 319, 331, 350, 358, 385, 410, 411, 419, 420, 437, 462, 499, 529, 534, 539, 631, 685, 692, 737, 797, 816, 831, 994], "ζ = 1/2*": [48, 51, 52, 56, 64, 70, 79, 85, 96, 103, 106, 117, 120, 121, 130, 130, 141, 148, 191, 198, 209, 223, 237, 244, 261, 275, 280, 284, 308, 324, 331, 334, 341, 344, 378, 393, 398, 404, 413, 419, 479, 482, 499, 524, 526, 539, 624, 662, 697, 709, 786, 812, 932, 956], "ζ = 1": [-67, 23, 40, 44, 50, 66, 72, 86, 88, 88, 93, 105, 108, 131, 139, 152, 156, 165, 168, 182, 185, 194, 235, 246, 247, 273, 274, 284, 301, 308, 312, 313, 328, 355, 356, 405, 411, 420, 420, 429, 433, 462, 468, 524, 565, 604, 614, 696, 699, 737, 771, 797, 831, 994]}, "(0, 0, ζ)": {"ζ = 0": [-37, 0, 0, 0, 40, 46, 60, 60, 87, 88, 92, 97, 100, 141, 151, 155, 160, 166, 172, 179, 183, 194, 219, 259, 267, 268, 279, 301, 304, 305, 308, 319, 333, 350, 358, 410, 411, 419, 420, 437, 461, 462, 468, 529, 532, 539, 631, 685, 690, 699, 790, 802, 863, 994], "ζ = 1/4*": [24, 37, 50, 56, 59, 63, 64, 68, 91, 96, 98, 100, 101, 115, 148, 151, 155, 159, 174, 183, 203, 204, 216, 232, 252, 267, 283, 291, 313, 329, 334, 338, 349, 350, 353, 403, 410, 422, 438, 440, 447, 462, 469, 521, 530, 540, 632, 671, 695, 722, 750, 804, 897, 984], "ζ = 1/2": [44, 44, 47, 47, 79, 79, 92, 92, 96, 96, 108, 108, 116, 116, 142, 142, 155, 155, 166, 166, 201, 201, 232, 232, 238, 238, 273, 273, 345, 345, 351, 351, 378, 378, 383, 383, 400, 400, 444, 444, 446, 446, 494, 494, 534, 534, 644, 644, 714, 714, 769, 769, 951, 951]}}, "density_of_states": {"bin_width_cm-1": 50, "percent_of_modes": [4, 15, 12, 6, 6, 8, 8, 8, 8, 4, 4, 1, 3, 2, 4, 2, 1, 0, 1, 2], "percent_imaginary": 0.4}, "mean_frequency_cm-1": null, "zero_point_energy_meV_per_atom": null, "vibrational_entropy_J_per_K_mol_atoms": null, "isochoric_heat_capacity_J_per_K_mol_atoms": null}, "measured": ["Measured on Bi2WO6 (orthorhombic Aurivillius, Pca21): highest zone-centre phonon 816 cm⁻¹ (powder, 300 K, Raman)."], "ground_state": {"method": "r²SCAN", "program": "our DFT code", "energy_above_hull_meV_per_atom": 6, "magnetic_order": "none"}, "notes_on_the_results": {"notes": ["There are imaginary modes at 2 of the 6 wavevectors that were calculated. The lowest calculated mode is 67i cm⁻¹ at the zone-boundary point q = (1, 0, 0). It has 66% of its kinetic energy on O and 34% on Bi. O moves furthest. So the crystal would distort at 0 K, unless zero-point motion prevents it. Heat can make such a structure stable, which harmonic phonons can't show.", "The optical frequencies at Γ are without the shift of the longitudinal modes, which takes none above the highest.", "The sums over the modes don't count as values, since they need every mode to be real. With every imaginary mode, which is 0.4% of all, taken as a real one of the same size, the sums over the zone give a mean frequency of 327 cm⁻¹, a zero-point energy of 60.8 meV per atom, and at 298 K an entropy of 24.5 and a heat capacity of 19.6 J/(K·mol of atoms).", "The remaining notes are on the crystal's structure and ground state.", "The crystal's relaxation began in space group P2_1 with 18 atoms in the primitive cell, and ended within 0.03 Å of the higher symmetry of space group Cmc2_1.", "The crystal lies 6 meV per atom above another structure of this formula, a measured one (COD 2108252) in space group Pca2_1.", "Without spin–orbit coupling, a wide gap in r²SCAN of an oxide of Bi is typically within about 10% of the measured edge of absorption."]}, "run_times": {"this_property": ["Our DFT code, r²SCAN single point (18 atoms, 96 k-points): 38 s on 4 vCPUs (Intel Xeon).", "Our DFT code, r²SCAN single point, 129 runs: from 7 s (18 atoms, 96 k-points) to 2.0 min (36 atoms, 48 k-points) on 16 vCPUs, summing to 59 min.", "Our DFT code, r²SCAN DFPT permittivity and Born charges with their ground state (18 atoms, 75 k-points, 144-point k-mesh for the field's response in a reduced basis): 88 s on 16 vCPUs (AMD EPYC).", "phonopy, phonon spectrum and thermal properties from given force constants (18 atoms): 5 s on 4 vCPUs (AMD EPYC).", "phonopy, phonon density of states from given force constants (18 atoms): 3 s on 4 vCPUs (AMD EPYC).", "phonopy, phonon dispersion from given force constants (18 atoms): 2 s on 4 vCPUs (AMD EPYC).", "Together these used 16 vCPU-hours."]}}